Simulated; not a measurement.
{"formula": "MnAu5Ga", "space_group": "Cmcm", "property": "altermagnetism and spin splitting", "method": {"name": "r²SCAN", "program": "The DFT code and BoltzTraP2 26.3.1", "known_error": "Its classing of a given order agreed with a second analysis for all 137 antiferromagnets in our tests, and r²SCAN overstated the largest splitting by 40% in the one metal that we set against photoemission (Yang et al., arXiv:2405.12575)."}, "notes": ["The remaining notes are on the crystal's structure and ground state.", "r²SCAN can give a metal moments that are too large, or that the real one lacks, and can choose the wrong order."], "structure": {"cell": {"a": 7.627, "b": 5.713, "c": 11.378}, "sites": [["Mn", "4a", 0, 0, 0], ["Au", "4c", 0, 0.0325, 0.25], ["Au", "16h", 0.195, 0.3578, 0.1075], ["Ga", "4c", 0, 0.6033, 0.25]], "relaxed_in": "r²SCAN", "starting_structure": "a calculated one from the Alexandria database"}, "values": {"is_altermagnet": true, "largest_spin_moment_within_a_sphere_μB": 4.26, "wave_type": "d", "mean_splitting_in_the_top_1_eV_of_filled_states_eV": 0.091, "mean_splitting_in_the_bottom_1_eV_of_empty_states_eV": 0.11, "largest_splitting_in_those_filled_states_eV": 0.613, "largest_spin_polarisation_of_a_current_percent": null, "is_clearly_below_other_sorts_of_order": true, "best_other_order_less_best_altermagnet_meV_per_magnetic_atom": 13}, "ground_state": {"method": "r²SCAN", "program": "dft", "energy_above_hull_meV_per_atom": 52, "magnetic_order": "antiferromagnetic"}, "notes_on_the_results": {"notes": ["In the calculated order, spins are parallel out to 4.76 Å, and opposed in all of the Mn–Mn pairs at 5.69 Å and in none at 5.71 Å. The real crystal's pattern can be another.", "It is an altermagnet, of d-wave type. No translation or inversion takes one spin's atoms to the other's, but a twofold rotation does. So the two spins' bands are split, with a sign that changes across two surfaces through Γ. Of the orders that were searched, the best that isn't an altermagnet lies 17 meV per Mn higher. That compares the best order of each sort on the structure and k-points of the search's rougher runs, and so leaves out what each gains by relaxing. An order that alternates from cell to cell is no altermagnet. For each of the 5 distinct ways to double the cell, the one that is most like this order was also run, with no atom moved from this order's own relaxed structure. The lowest of those, which alternates across the (001) planes, lies 13 meV per Mn higher. The energy that is given for the best other order counts the lowest of the doubled cells too.", "The splittings leave out spin–orbit coupling, and are between each band and the same band of the other spin at its k-point. A mean splitting is over a mesh of 1,009 k-points that is skewed to keep off the planes where symmetry allows no splitting. The largest splitting found in the top 1 eV of the filled states is 0.61 eV, between −0.05 and +0.57 eV from the Fermi level, at a point near k = (0.23, 0.53, 0.25). Bands are paired in order of energy, which understates a splitting where they cross. By BoltzTraP2, at 300 K and with one relaxation time for both spins, a current is polarised by 4% at most, which is less than the k-mesh resolves. Here k is in the reciprocal axes of the conventional cell."]}, "run_times": {"this_property": ["r²SCAN single point with band energies (14 atoms, 432 k-points, bands at 504 k-points, spin-polarised): 3.0 min on 16 vCPUs (Intel Xeon).", "BoltzTraP2, band interpolation and Boltzmann transport for one spin (14 atoms, 9 bands, 216 irreducible k-points): 2 s on 16 vCPUs (AMD EPYC).", "r²SCAN single point, 6 runs (spin-polarised): from 43 s (14 atoms, 192 k-points) to 2.5 min (28 atoms, 96 k-points) on 16 vCPUs (Intel Xeon), summing to 8.8 min.", "Together these used 3.2 vCPU-hours."]}}